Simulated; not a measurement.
{"step": "PF2* → PF* + F*", "face": "Ru(0001)", "about": "Part of a network of reactions for the thermal atomic layer deposition of Ru on itself. The slab was cut from the crystal at rev-vdW-DF2's lattice (a = 2.711, c = 4.276 Å), and is 6.4 Å thick, with its lowest 50% of atoms held. In rev-vdW-DF2's tests of this slab with Cl, CO and an adatom, a finer k-mesh than the energies' moved an energy of adsorption by up to 0.01 eV (0.5%), a wider cell (where the site was the same) by 0.01 eV (0.6%), and more held layers by 0.07 eV (3.3%), where the percentages are of those energies' mean size.", "method": "Plane-wave PAW DFT in our DFT code. rev-vdW-DF2 made the structures and vibrations, from starts that learned potentials proposed, and r²SCAN+rVV10, optB88-vdW and RPBE are single points on those structures. optB88-vdW is close kin to rev-vdW-DF2, so their agreement shows little, and RPBE has no dispersion, so it binds large fragments too weakly. A star marks what is adsorbed. Each fragment is alone in its cell on a clean face, where a film that grows is crowded and rough. Energies are electronic, with no zero-point energy unless they say so. The slab is Ru64, with its lowest 32 atoms held, in a cell of 1.02 nm² by 22.5 Å, with a dipole correction. Its k-mesh is 2×2 shifted for structures and 3×3 shifted for energies, which are extrapolated from a Gaussian smearing of 0.2 eV. Each energy had a search for lower electronic states. rev-vdW-DF2's also tested for a magnet, and the other methods have spin only where it found one. Wavenumbers are with the slab held still, so by the reduced mass the stretch of a bond to one of its atoms is too low, by up to about half where that atom is much the lighter. Reactants and products are each at their lowest found, and apart, from runs that aren't among those timed here. Atoms count as bonded within 1.22 times the sum of their covalent radii plus 0.1 Å, and hollows of different stacking aren't told apart.", "search": "The learned potential PET-MAD began 18 scans and 40 guesses with the bonds half made, and refined the lowest, which it also tried at 24 other places. Another learned potential climbed from 32 copies of the lowest tops. DFT tried 2 of the lowest paths, and a lower one may exist. Moves between sites and conformers are taken to be faster than the step. One calculator jumped between all these structures, which is the likely cause of any warning on its trajectory's energy.", "known_errors": ["Against 15 barriers of small molecules on Ru, Rh, Ir and NiAl, derived from measurements (three are those of functionals that match molecular beams, one of them RPBE), the mean absolute error was 0.41 eV (46% of the mean size) in rev-vdW-DF2, 0.50 (55%) in r²SCAN+rVV10, 0.35 (39%) in optB88-vdW and 0.16 (18%) in RPBE. On average rev-vdW-DF2 put the 7 from the gas 0.56 eV (77%) too low, the 5 splittings on the surface 0.29 eV (31%) too low and the 3 recombinations 0.28 eV (22%) too high. In rev-vdW-DF2, 29 differences between them of over 0.2 eV (0.87 on average) were 58% off, and 86% had the right sign. So rev-vdW-DF2 missed our pass mark (0.2 eV and 25%, with differences under 50% off and 85% right in sign). RPBE met it. Trends between faces are barely tested. No measured case had a halogen, a precursor or a large ligand, or was on Mo or a silicide.", "A random 162 steps were searched again on PET-MAD alone, about three times as hard and from another seed. In rev-vdW-DF2 its top was over 0.1 eV lower (about 14% of a typical barrier) in 24, and that much higher in 11. Only 10 of the lower ones were converged saddles that lead to the products, and those were at most 0.5 eV lower.", "As a test of the program alone, VASP made r²SCAN+rVV10 single points on the same structures for 1099 steps of smaller fragments without spin. Its barriers differed from our DFT code's by a mean 0.004 eV (0.6% of their mean size), and by at most 0.03."], "outcome": "The top is a saddle that was converged on DFT's forces, with a negative curvature along its mode. DFT relaxations from its two sides gave the structures before and after it. Those could stop at 0.05 eV/Å, so either may be a shelf and no true minimum.", "top_above_the_reactants_eV": {"rev-vdW-DF2": 0.62, "r²SCAN+rVV10": 0.7, "optB88-vdW": 0.62, "RPBE": 0.73, "range": "0.11 eV, 16% of their mean size (0.08 eV without RPBE)"}, "reaction_energy_eV": {"rev-vdW-DF2": -0.2, "r²SCAN+rVV10": -0.28, "optB88-vdW": -0.19, "RPBE": -0.06, "range": "0.22 eV, 121% of their mean size (0.09 eV without RPBE)", "signs": "agree"}, "rates": {"about": "By transition-state theory, at kT/h over the highest in free energy of the top and the two sides, with no tunnelling, diffusion or count of equivalent paths. Where two fragments meet, a constant is per site, and is to be multiplied by both coverages. The adsorbate's atoms vibrate harmonically on a rigid slab, with imaginary modes and those under 50 cm⁻¹ raised to that, which understates the entropy of what is loosely bound.", "°C": [200, 300, 400], "forward": {"rev-vdW-DF2_zero_point_change_to_the_top_eV": -0.04, "rev-vdW-DF2_prefactor_over_the_top_at_300_°C_per_s": "5.8e+12", "log10_rate_constant_per_s": {"rev-vdW-DF2": [6.5, 7.6, 8.4], "r²SCAN+rVV10": [5.6, 6.9, 7.8], "optB88-vdW": [6.5, 7.7, 8.5], "RPBE": [5.4, 6.7, 7.6], "range": [1.1, 1.0, 0.9], "range_without_RPBE": [0.9, 0.8, 0.7]}}, "backward": {"rev-vdW-DF2_zero_point_change_to_the_top_eV": -0.01, "rev-vdW-DF2_prefactor_over_the_top_at_300_°C_per_s": "4.6e+12", "log10_rate_constant_per_s": {"rev-vdW-DF2": [3.9, 5.5, 6.6], "r²SCAN+rVV10": [2.2, 4.1, 5.4], "optB88-vdW": [4.1, 5.6, 6.7], "RPBE": [4.3, 5.8, 6.8], "range": [2.1, 1.7, 1.4], "range_without_RPBE": [1.9, 1.5, 1.3]}}}, "in_rev-vdW-DF2": {"apart": {"PF2*": "P to 3 Ru", "F*": "F to 3 Ru", "PF*": "P to 3 Ru"}, "along_the_path": {"before": {"eV_against_the_top_on_the_structures_mesh": -0.63, "parting_P2–F3_Å": 1.6, "bonded": "P to 3 Ru"}, "top": {"eV_against_the_top_on_the_structures_mesh": 0.0, "parting_P2–F3_Å": 2.14, "bonded": "P to 3 Ru; F to 1 Ru"}, "after": {"eV_against_the_top_on_the_structures_mesh": -0.6, "parting_P2–F3_Å": 3.53, "bonded": "P to 3 Ru; F to 1 Ru"}}, "at_the_top": {"bonds_to_the_slab_Å": {"P2–Ru(s)": [2.22, 2.22, 2.66], "F3–Ru(s)": [2.13]}, "own_bonds_Å": {"F1–P2": 1.59, "P2–F3": 2.14}, "bader_charge_e": -0.48, "bader_charges_e": {"F1": -0.78, "P2": 0.95, "F3": -0.65}, "work_function_eV": {"clean": 5.3, "with_it": 5.65}, "d_band_centre_of_the_bonded_atoms_when_clean_eV": -1.46, "largest_move_of_a_slab_atom_Å": 0.09, "wavenumbers_cm-1": "253i 74 105 123 172 289 314 373 830", "structure_Å": "F1 0.00 0.00 3.25; P2 0.00 -0.30 1.69; F3 0.00 -2.39 2.12; Ru(s) -1.45 -0.55 0.02; Ru(s) 1.44 -0.55 0.02; Ru(s) 0.00 1.83 0.08; Ru(s) 0.00 -2.88 0.05"}}, "run_times": ["a search for a fragment's poses with the learned potential PET-MAD (67 atoms): 456 s on 16 vCPUs (AMD EPYC).", "a search for a step's saddles with the learned potential PET-MAD (67 atoms): 342 s on 16 vCPUs (AMD EPYC).", "rev-vdW-DF2 search for a saddle and its ends in our DFT code, with the learned potential PET-MAD choosing the steps (67 atoms): 533 s on 16 vCPUs (AMD EPYC).", "rev-vdW-DF2 relaxation of a slab in our DFT code (64 atoms): 29 s on 16 vCPUs (AMD EPYC).", "rev-vdW-DF2 single point on a slab in our DFT code, with a search for lower electronic states, 3 runs (64 to 67 atoms): 16 to 310 s each on 16 vCPUs (AMD EPYC).", "r²SCAN+rVV10 single point on a slab in our DFT code, with a search for lower electronic states, 2 runs (64 to 67 atoms): 130 to 186 s each on 16 vCPUs (AMD EPYC).", "optB88-vdW single point on a slab in our DFT code, with a search for lower electronic states, 2 runs (64 to 67 atoms): 32 to 45 s each on 16 vCPUs (AMD EPYC).", "RPBE single point on a slab in our DFT code, with a search for lower electronic states, 2 runs (64 to 67 atoms): 24 to 61 s each on 16 vCPUs (AMD EPYC).", "searches for saddles and their ends with a learned potential, and not DFT (67 atoms): 9 s on one shared H100.", "rev-vdW-DF2 force constants of an adsorbate by finite differences in our DFT code (67 atoms): 291 s on 16 vCPUs (Intel Xeon)."]}